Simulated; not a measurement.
{"formula": "HfPd4Zn2Sn", "space_group": "P4/mmm", "property": "orbital make-up of the electronic states", "method": {"name": "r²SCAN, with Löwdin's projections of the states", "program": "our DFT code", "known_error": "In our tests on 61 crystals, our DFT code and VASP agreed within 0.05 eV on a centre and 1 point on a share nine times in ten, but another choice of orbitals often changes a share by 10 to 60% of itself, and typically moves a centre by 0.1 eV, or by 0.3 for an early metal's d and 0.7 for a metal's p."}, "notes": ["Our DFT code projects the states on free atoms' orbitals, made orthogonal by Löwdin's method, and our own script averages over energy, so counts and shares are approximate.", "A shell's centre is the mean energy of the middle 80% of its filled states, over all its element's atoms, and its marks are the means around their 10% and 90% points. Its count includes its share of the bonds, so a formally empty shell has one too.", "In our tests against measurement (in arXiv:1505.05245 and arXiv:2007.11150), r²SCAN put the d states of Zn and Cd 1.6 to 3.2 eV too high.", "Energies are from the Fermi level, and states are counted down to −12 eV, or −17 for Hf 5d, Zn 3d, Sn 5s and Sn 5p. A shell may have gaps between its marks, so its centre is a mean and needn't be a level. Weight in a distant band can pull a mark far out, and the centre too.", "Densities of states are of both spins, and are converged to about 5%, except beside narrow peaks and in dips. Those at the Fermi level are averaged over about 0.1 eV, so beside a steep edge they take in its tail.", "The rest of the states lies in shells that aren't named, such as most elements' outer s, or in no orbital, as between the atoms. Most metals' empty p shells aren't projected on, so their neighbours' counts and shares take in part of that weight.", "These states are calculated without spin–orbit coupling, which would split Hf 5d and Sn 5p."], "values": {"filled_shells": {"Hf 5d": {"electrons_per_atom": 2.9, "centre_eV": -3.22, "lower_mark_eV": -6.1, "upper_mark_eV": -0.3}, "Pd 4d": {"electrons_per_atom": 9.4, "centre_eV": -3.77, "lower_mark_eV": -5.4, "upper_mark_eV": -2.3}, "Zn 3d": {"electrons_per_atom": 10.0, "centre_eV": -7.61, "lower_mark_eV": -7.8, "upper_mark_eV": -7.0}, "Sn 5s": {"electrons_per_atom": 1.4, "centre_eV": -8.57, "lower_mark_eV": -10.2, "upper_mark_eV": -2.6}, "Sn 5p": {"electrons_per_atom": 3.1, "centre_eV": -4.11, "lower_mark_eV": -7.2, "upper_mark_eV": -0.8}}, "states_at_the_fermi_level_per_eV_per_atom": 0.46, "mean_states_per_eV_per_atom_in_ranges_from_the_fermi_level": {"−1.5 to 0 eV": 0.41, "−0.3 to 0 eV": 0.45, "0 to 0.3 eV": 0.44, "0 to 1.5 eV": 0.42}, "shares_at_the_fermi_level_percent": {"Hf 5d": 26, "Pd 4d": 24, "Sn 5p": 9, "Sn 5s": 2, "the rest": 39}, "states_at_the_fermi_level_per_eV_per_atom_of_its_element": {"Hf 5d": 0.94, "Pd 4d": 0.22, "Zn 3d": 0.008, "Sn 5s": 0.09, "Sn 5p": 0.31}}, "structure": {"cell": {"a": 4.547, "c": 6.193}, "sites": [["Hf", "1a", 0, 0, 0], ["Pd", "4i", 0, 0.5, 0.2525], ["Zn", "1b", 0, 0, 0.5], ["Zn", "1c", 0.5, 0.5, 0], ["Sn", "1d", 0.5, 0.5, 0.5]], "relaxed_in": "r²SCAN", "starting_structure": "a calculated one from the Open Quantum Materials Database"}, "ground_state": {"method": "r²SCAN", "program": "our DFT code", "energy_above_hull_meV_per_atom": 122, "magnetic_order": "none"}, "notes_on_the_results": {"notes": ["Within 1.5 eV of the Fermi level the density of states, per eV and atom and averaged over about 0.1 eV, is highest (0.64) at +1.20 eV. Within 1.5 eV of the Fermi level it is lowest (0.26) at the lower end of that range."]}, "run_times": {"this_property": ["Our DFT code, r²SCAN single point with density of states (8 atoms, 384 k-points, 2,475-point k-mesh for the density of states): 21 s on 16 vCPUs (Intel Xeon)."]}}